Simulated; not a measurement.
{"formula": "La5PdSn2", "space_group": "Pbam", "property": "electric field gradients and quadrupole couplings", "method": {"name": "r²SCAN", "program": "our DFT code", "known_error": "In our tests on 74 crystals, 83 quadrupole couplings of various elements lay typically 10% from the measured ones, and within 25% four times in five, though small ones can be far off."}, "notes": ["The gradients are for atoms at rest. Vzz is the tensor's principal value of largest size. A coupling is the size of eQVzz/h, for the isotope's tabulated quadrupole moment Q (Stone, IAEA, INDC(NDS)-0833, 2021). A site's number counts its element's sites in the structure's order.", "Spin–orbit coupling is left out, which can move the gradients at and beside Sn. In our tests it moved some heavy elements' by next to nothing, and Bi's in Bi₂Se₃ by over half.", "The gradient at Pd is what is left of large parts that cancel. In our repeats of gradients over 0.3 × 10²¹ V/m² that passed our other checks, our DFT code's and VASP's sizes differed by over a quarter at 3 of 36 sites of Pd and 12 of 55 of Pt."], "caution": "Some of these results are doubtful; see the notes after them.", "structure": {"cell": {"a": 8.306, "b": 13.043, "c": 4.807}, "sites": [["La", "2a", 0, 0, 0], ["La", "4g", 0.1529, 0.2861, 0], ["La", "4h", 0.1823, 0.5647, 0.5], ["Pd", "2c", 0, 0.5, 0], ["Sn", "4h", 0.0704, 0.8299, 0.5]], "relaxed_in": "r²SCAN", "starting_structure": "a calculated one from the Alexandria database"}, "values": {"sites": {"La1": {"Vzz_1e21_V_per_m2": 21.6, "asymmetry": 0.36, "Vzz_axis": "at 89° to its shortest bond (to Sn)", "isotope": "139La", "quadrupole_coupling_size_MHz": 108, "highest_NQR_line_MHz": 22.8}, "La2": {"Vzz_1e21_V_per_m2": 7.13, "asymmetry": 0.78, "Vzz_axis": "towards a neighbouring Pd", "isotope": "139La", "quadrupole_coupling_size_MHz": 35.5, "highest_NQR_line_MHz": 7.11}, "La3": {"Vzz_1e21_V_per_m2": 8.72, "asymmetry": 0.32, "Vzz_axis": "at 55° to its shortest bond (to Pd)", "isotope": "139La", "quadrupole_coupling_size_MHz": 43.4, "highest_NQR_line_MHz": 9.21}, "Pd": {"Vzz_1e21_V_per_m2": 6.34, "asymmetry": 0.81, "isotope": "105Pd", "quadrupole_coupling_size_MHz": 101, "highest_NQR_line_MHz": 27.6}, "Sn": {"Vzz_1e21_V_per_m2": -5.14, "asymmetry": 0.82}}}, "ground_state": {"method": "r²SCAN", "program": "our DFT code", "energy_above_hull_meV_per_atom": 0, "magnetic_order": "none"}, "notes_on_the_results": {"notes": ["At Pd and Sn, a coarser mesh of k-points may change the gradient by up to a quarter, or by 0.04 × 10²¹ V/m² where it is small.", "Where the asymmetry is near 1, Vzz's sign and axis say little."]}, "run_times": {"this_property": ["Our DFT code, r²SCAN single point with electric field gradients, 2 runs (16 atoms): 18 s (180 k-points) and 36 s (392 k-points) on 16 vCPUs (AMD EPYC)."]}}